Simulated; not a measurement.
{"formula": "K2MgSiSe4", "space_group": "I-42m", "property": "relaxed structure and formation energy", "method": {"name": "r²SCAN+rVV10", "program": "dft"}, "notes": ["A learned potential took the relaxation's first steps, and DFT finished it. No distortion of lower symmetry was looked for, except any that an order of spins or orbitals brings, so the crystal may be unstable against one.", "The hull is built from a list of measured and predicted phases of these elements, in the same method. Most of those were relaxed by a learned potential and then loosely by DFT, which in a few left the potential's cell as it was.", "The formation energy is relative to bcc K, hcp Mg, diamond Si and trigonal Se.", "Our list of phases has no other structure of this formula, so none was compared.", "The gap in r²SCAN+rVV10 is typically 20 to 30% too narrow, by our tests."], "values": {"formation_energy_eV_per_atom": -1.22, "energy_above_hull_meV_per_atom": 0, "cohesive_energy_eV_per_atom": 3.63, "band_gap_eV": 3.17, "gap_is_direct": true, "least_direct_gap_eV": 3.17, "density_g_per_cm3": 3.57, "volume_Å3_per_atom": 25.98, "magnetic_order": "none", "dimensions_of_bonding": 3, "is_polar": false, "nearest_neighbours_Å": {"Si–Se": 2.3, "Mg–Se": 2.6, "K–K": 3.28}, "neighbours": {"K": "2 K at 3.28 Å and 8 Se (4 at 3.31 and 4 at 3.52 Å)", "Mg": "4 Se at 2.60 Å [MgSe₄, with angles of 88 and 121°]", "Si": "4 Se at 2.30 Å [SiSe₄ tetrahedron, angles 104 to 112°]", "Se": "1 Si at 2.30 Å, 1 Mg at 2.60 Å and 4 K (2 at 3.31 and 2 at 3.52 Å)"}, "shortest_distances_of_other_pairs_Å": {"Mg–Si": 3.28, "K–Mg": 3.98, "K–Si": 3.98}, "lowest_mixture_of_other_formulas": [{"formula": "K2SiSe3", "space_group": "P-1", "share_of_atoms": 0.75, "formation_energy_eV_per_atom": -1.129, "structure_is_by_analogy": true}, {"formula": "MgSe", "space_group": "Fm-3m", "share_of_atoms": 0.25, "formation_energy_eV_per_atom": -1.473, "structure_is_from": "the Materials Project"}], "energy_above_that_mixture_meV_per_atom": -5}, "structure": {"cell": {"a": 7.957, "c": 6.565}, "sites": [["K", "4c", 0, 0.5, 0], ["Mg", "2a", 0, 0, 0], ["Si", "2b", 0, 0, 0.5], ["Se", "8i", 0.1607, 0.1607, 0.2836]], "relaxed_in": "r²SCAN+rVV10", "before_relaxation": {"source": "a calculated one, made by putting other elements into a structure from the Materials Project or the Crystallography Open Database and relaxing it with the learned potential PET-OMat", "space_group": "I-42m", "cell": {"a": 8.156, "c": 6.67}, "sites": [["K", "4c", 0, 0.5, 0], ["Mg", "2a", 0, 0, 0], ["Si", "2b", 0, 0, 0.5], ["Se", "8i", 0.158, 0.158, 0.2842]]}}, "notes_on_the_results": {"notes": ["Through its 4 Se, Mg shares edges with 2 Si. Through its 4 Se, Si shares edges with 2 Mg. That count leaves out K.", "No moments survive from a start with parallel spins.", "The band gap is direct, at the zone-boundary point k = (1, 0, 0). Here k is in the reciprocal axes of the conventional cell."], "on_the_method": {"known_error": "On compounds with a large volume per atom in our tests, it missed measured formation enthalpies by 0.06 eV per atom and volumes by 1.7% on average. Its competing phases and elements may have used any of our builds. Put on one zero, their energies agreed within 0.13 meV per atom in nine of ten, but about one magnetic run in fifty ended in another state."}}, "run_times": {"relaxation_and_ground_state": ["r²SCAN+rVV10 single point, 2 runs (8 atoms): 9 s (192 k-points) and 11 s (45 k-points, spin-polarised) on 4 vCPUs (AMD EPYC).", "r²SCAN+rVV10 relaxation (8 atoms, 45 k-points, 5 steps): 13 s on 4 vCPUs (AMD EPYC).", "r²SCAN+rVV10 single point with band energies, 2 runs (8 atoms, 45 k-points): 8 s (bands at 8 k-points) and 11 s (bands at 36 k-points) on 4 vCPUs (AMD EPYC).", "Together these used 3.5 vCPU-minutes."]}}